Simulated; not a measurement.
{"formula": "CsGeCl3", "space_group": "R3m", "property": "the gap and the moments in HISS, a hybrid with two range separations", "method": {"name": "a middle-range hybrid, starting from the crystal as relaxed in r²SCAN+rVV10", "program": "dft", "run_in": "HISS", "in_general": "HISS has exact exchange only at middle range (Lucero et al., 2012). Spin–orbit coupling and zero-point motion are left out. Allowing for those, in our tests it usually beat HSE06 in main-group semiconductors above 1.5 eV (tetrahedral ones mostly within 0.3), copper and silver halides, and wide-gap ionic crystals, though there it stays too narrow. Narrower gaps were too wide, and transition-metal oxides' by up to 3 eV. The DFT code gives the levels and the moments, and our own scripts find the band edges among them.", "caveats": ["The authors of HISS fitted its three parameters partly to the band gaps of a small set of solids, and this crystal may have been among them."]}, "notes": ["The DFT code calculated the crystal as relaxed in r²SCAN+rVV10, with no atom moved, in HISS, which has exact exchange only at middle range, on PBE: at most 36%, where two electrons are 0.8 Å apart, and none where they meet or are far apart."], "structure": {"cell": {"a": 7.573, "c": 9.294}, "sites": [["Cs", "3a", 0, 0, 0], ["Ge", "3a", 0, 0, 0.4859], ["Cl", "9b", 0.1534, 0.8466, 0.3485]], "relaxed_in": "r²SCAN+rVV10", "starting_structure": "a calculated one from the Materials Project"}, "values": {"band_gap_by_HISS_in_eV": 2.77, "excess_of_the_least_direct_gap_over_the_band_gap_by_HISS_in_eV": 0}, "notes_on_the_results": {"notes": ["Band gap (HISS): 2.77 eV, direct, at the zone-boundary point k = (0, 0, 1.5). r²SCAN+rVV10's own gap is 1.99 eV, and direct. Here k is in the reciprocal axes of the conventional cell."]}, "run_times": {"this_calculation": ["HISS single point with band energies (5 atoms, 54 k-points, bands at 1 k-point): 22 s on 16 vCPUs (Intel Xeon)."]}}